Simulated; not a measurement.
{"formula": "SrAt3", "space_group": "P2_1/m", "property": "band gap", "method": {"name": "HSE06, without phonons or spin–orbit coupling, but for the values that name the coupling", "program": "dft", "known_error": "In our tests HSE06 closed several narrow gaps, of up to 0.3 eV, and an optical one of 0.75 eV. A zero can also be false where the real crystal has a lower symmetry."}, "notes": ["The calculation keeps the crystal's symmetry, so it could miss a gap that needs orbitals or charges to order, or atoms to pair.", "The remaining notes are on the crystal's structure and ground state.", "Nearly all the compounds of At from which the hull is built are copies of like elements' compounds, so a missing competing phase is likelier than usual.", "Spin–orbit coupling, left out unless a result names it, is strong in At. In our r²SCAN tests it raised four astatides' formation energies by 0.2 eV per At atom, lowered KAtF₄'s by as much, and narrowed the astatides' gaps by up to 0.9 eV."], "structure": {"cell": {"a": 6.683, "b": 4.718, "c": 11.078, "beta": 98.68}, "sites": [["Sr", "2e", 0.2077, 0.25, 0.3299], ["At", "2e", 0.0879, 0.25, 0.8479], ["At", "2e", 0.586, 0.25, 0.8485], ["At", "2e", 0.7365, 0.25, 0.4459]], "relaxed_in": "r²SCAN+rVV10", "starting_structure": "a guess, made by putting other elements into another crystal's structure, with its cell estimated from like compounds, by learned potentials and a fit to DFT's volumes"}, "values": {"band_gap_eV": 0.0, "band_gap_with_spin_orbit_eV": 0.0}, "ground_state": {"method": "r²SCAN+rVV10", "program": "dft", "energy_above_hull_meV_per_atom": 0, "band_gap_eV": 0.0, "band_gap_with_spin_orbit_eV": 0.0, "magnetic_order": "none"}, "notes_on_the_results": {"notes": ["When HSE06 is made self-consistent with spin–orbit coupling, there is still no gap.", "The remaining notes are on the crystal's structure and ground state.", "Spin–orbit coupling takes the ground state's density of states at the Fermi level from 0.11 to 0.13 per eV per atom."]}, "run_times": {"this_property": ["HSE06 single point with band energies (8 atoms, 50 k-points, bands at 9 k-points): 75 s on 16 vCPUs (Intel Xeon).", "r²SCAN+SOC single point with band energies (8 atoms, 80 k-points, with a search for the band edges over many further k-points): 16 min on 16 vCPUs (Intel Xeon).", "HSE06+SOC single point with band energies (8 atoms, 50 k-points, bands at 1 k-point): 38 min on 16 vCPUs (Intel Xeon).", "r²SCAN single point (8 atoms, 32 k-points): 13 s on 4 vCPUs (Intel Xeon).", "r²SCAN single point (8 atoms, 288 k-points): 30 s on 16 vCPUs (Intel Xeon).", "r²SCAN single point with band energies (8 atoms, 144 k-points, bands at 190 k-points): 36 s on 16 vCPUs (Intel Xeon).", "Together these used 15 vCPU-hours."]}}